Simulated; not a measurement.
{"formula": "V3Ni2N", "space_group": "P4_132", "property": "magnetic ground state among collinear orders", "method": {"name": "r²SCAN", "program": "dft", "known_error": "On metals of V to Ni other than oxides and halides in our tests, it told rightly whether a magnet has a net moment or is an antiferromagnet in 82 of 96, made strong magnets' net moments 14% too large on average, and gave moments to 13 of 22 that have no magnetic order. Its competing phases and elements may have used any of our builds. Put on one zero, their energies agreed within 0.13 meV per atom in nine of ten, but about one magnetic run in fifty ended in another state."}, "notes": ["The moments are spins alone, and a site's is that within a sphere whose radius is about 0.4 of its atom's shortest bond.", "Plain r²SCAN's moments in the antiferromagnetic metals that we tested were about right where the measured ones are large, but 1 to 2 μB too high where those are about 2 μB or less. Plain r²SCAN also gives moments, small or large, to many metals that have no magnetic order."], "caution": "Some of these results are doubtful; see the notes after them.", "structure": {"cell": {"a": 6.358}, "sites": [["V", "12d", 0.125, 0.2051, 0.4551], ["Ni", "8c", 0.0694, 0.0694, 0.0694], ["N", "4a", 0.375, 0.375, 0.375]], "relaxed_in": "r²SCAN", "starting_structure": "a calculated one from the Alexandria database"}, "values": {"magnetic_order": "antiferromagnetic", "kind_of_order_is_decided_in_this_method": false, "net_moment_μB_per_formula_unit": 0.0, "site_moments_μB": {"V": [0.19, -0.19, 0.0], "Ni": [0.07, -0.07]}, "list_of_orders": [{"order": "the ground state's order (spins opposed in all of the V–V pairs at 2.65 Å, none at 2.68 Å, all at 3.91 Å and half at 4.41 Å)", "energy_meV_per_magnetic_atom": -0.7}, {"order": "no moments", "energy_meV_per_magnetic_atom": 0}]}, "ground_state": {"method": "r²SCAN", "program": "dft", "energy_above_hull_meV_per_atom": 53}, "notes_on_the_results": {"notes": ["By their coarse meshes of k-points, the list's energies can be several meV off.", "The magnetic order is undecided, since the lowest states are too close to rank with confidence. The values are for one of them. Spins are opposed in all of the V–V pairs at 2.65 Å and in none at 2.68 Å. The pairs that N bridges at over 140° are V–N–V at 3.91 Å (159°), all opposed. DFT often gives a metal weak moments that the real one lacks, so this one's may not be real.", "This is the lowest state found from 29 collinear starts. The list's distances and energies, per magnetic atom, are from rougher runs with fewer k-points, on the structure relaxed from parallel spins. With the full k-points, and relaxed only where that promised a gain, this state lies 0.4 meV per magnetic atom below the state without moments. Relaxing this order promised next to no gain, so its structure is the one to which the parallel start relaxed. The atoms that count as magnetic here are 2/3 of the V."]}}